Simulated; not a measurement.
{"formula": "Mn2TaTe6", "space_group": "C2/m", "property": "band gap", "method": {"name": "HSE06, without phonons or spin–orbit coupling", "program": "dft", "known_error": "In our tests HSE06 left no gap in two magnets that are measured to have one of about 1 eV or more."}, "notes": ["The calculation keeps the crystal's symmetry, so it could miss a gap that needs orbitals or charges to order, or atoms to pair.", "Spin–orbit coupling, which is left out, can open a gap in a partly filled 4d or 5d shell.", "The remaining notes are on the crystal's structure and ground state.", "r²SCAN+rVV10 can give a metal moments that are too large, or that the real one lacks, and can choose the wrong order."], "structure": {"cell": {"a": 14.414, "b": 3.827, "c": 9.206, "beta": 105.12}, "sites": [["Mn", "4i", 0.3338, 0, 0.6693], ["Ta", "2a", 0, 0, 0], ["Te", "4i", 0.0259, 0, 0.3076], ["Te", "4i", 0.305, 0, 0.3635], ["Te", "4i", 0.3558, 0, 0.9775]], "relaxed_in": "r²SCAN+rVV10", "starting_structure": "a calculated one from the Open Quantum Materials Database"}, "values": {"band_gap_eV": 0.0}, "ground_state": {"method": "r²SCAN+rVV10", "program": "dft", "energy_above_hull_meV_per_atom": 37, "band_gap_eV": 0.0, "band_gap_with_spin_orbit_eV": 0.0, "magnetic_order": "ferromagnetic"}, "notes_on_the_results": {"notes": ["Neither spin has a gap at the Fermi level in HSE06."]}, "run_times": {"this_property": ["HSE06 single point with band energies, 2 runs (9 atoms, 60 k-points, bands at 8 k-points, spin-polarised): 81 to 86 s each on 16 vCPUs (AMD EPYC).", "PBEsol+U single point, 5 runs (9 atoms, 15 k-points, spin-polarised): 9 to 29 s each on 4 vCPUs (AMD EPYC), summing to 68 s.", "PBEsol+U search for the lowest filling of the orbitals (9 atoms, 15 k-points, spin-polarised, light settings): 87 s on 4 vCPUs (AMD EPYC).", "Together these used 55 vCPU-minutes."]}}